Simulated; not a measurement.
{"formula": "KPbGaF6", "space_group": "P312", "property": "orbital make-up of the electronic states", "method": {"name": "r²SCAN, with Löwdin's projections of the states", "program": "our DFT code", "known_error": "In our tests on 61 crystals, our DFT code and VASP agreed within 0.05 eV on a centre and 1 point on a share nine times in ten, but another choice of orbitals often changes a share by 10 to 60% of itself, and typically moves a centre by 0.1 eV, or by 0.3 for an early metal's d and 0.7 for a metal's p."}, "notes": ["Our DFT code projects the states on free atoms' orbitals, made orthogonal by Löwdin's method, and our own script averages over energy, so counts and shares are approximate.", "A shell's centre is the mean energy of the middle 80% of its filled states, over all its element's atoms, and its marks are the means around their 10% and 90% points. Its count includes its share of the bonds, so a formally empty shell has one too.", "What a shell has below the lowest energy that is counted, as in the 2s bands of N, O and F, is left out, so its count can be short.", "Energies are from the valence-band top, and states are counted down to −12 eV, or −17 for K 3p, Pb 6s and Ga 4s. A shell may have gaps between its marks, so its centre is a mean and needn't be a level. Weight in a distant band can pull a mark far out, and the centre too.", "The shares of the highest filled and the lowest empty state are means over any states that are degenerate with them. Those within 0.3 eV can differ, since a flatter band nearby can outweigh that state.", "The rest of the states lies in shells that aren't named, such as most elements' outer s, or in no orbital, as between the atoms. Most metals' empty p shells aren't projected on, so their neighbours' counts and shares take in part of that weight.", "These states are calculated without spin–orbit coupling, which would split Pb 6p.", "The remaining notes are on the crystal's structure and ground state.", "Without spin–orbit coupling, the gap in r²SCAN of a halide of Tl or Pb is typically about 10% too narrow.", "With spin–orbit coupling a gap in r²SCAN is usually too narrow, so it needn't be nearer the real one than the gap without."], "structure": {"cell": {"a": 5.933, "c": 5.23}, "sites": [["K", "1a", 0, 0, 0], ["Pb", "1d", "1/3", "2/3", 0.5], ["Ga", "1f", "2/3", "1/3", 0.5], ["F", "6l", 0.403, 0.0665, 0.7055]], "relaxed_in": "r²SCAN", "starting_structure": "a calculated one from the Alexandria database"}, "values": {"filled_shells": {"K 3p": {"electrons_per_atom": 6.0, "centre_eV": -10.49, "lower_mark_eV": -10.5, "upper_mark_eV": -10.4}, "Pb 6s": {"electrons_per_atom": 1.9, "centre_eV": -4.28, "lower_mark_eV": -6.4, "upper_mark_eV": -0.1}, "Pb 6p": {"electrons_per_atom": 0.6, "centre_eV": -3.11, "lower_mark_eV": -4.0, "upper_mark_eV": -2.2}, "Ga 4s": {"electrons_per_atom": 0.4, "centre_eV": -5.63, "lower_mark_eV": -6.3, "upper_mark_eV": -5.4}, "Ga 4p": {"electrons_per_atom": 0.6, "centre_eV": -3.91, "lower_mark_eV": -4.6, "upper_mark_eV": -3.2}, "F 2p": {"electrons_per_atom": 5.6, "centre_eV": -2.48, "lower_mark_eV": -4.4, "upper_mark_eV": -1.5}}, "shares_within_0.3_eV_of_the_valence_band_top_percent": {"F 2p": 65, "Pb 6s": 32, "the rest": 2}, "shares_within_0.3_eV_of_the_conduction_band_bottom_percent": {"Pb 6p": 75, "F 2p": 9, "Ga 4p": 3, "the rest": 13}, "shares_of_the_highest_filled_state_percent": {"F 2p": 65, "Pb 6s": 33, "the rest": 1}, "shares_of_the_lowest_empty_state_percent": {"Pb 6p": 72, "F 2p": 9, "Ga 4p": 4, "the rest": 16}}, "ground_state": {"method": "r²SCAN", "program": "our DFT code", "energy_above_hull_meV_per_atom": 65, "magnetic_order": "none"}, "notes_on_the_results": {"notes": ["The highest energy at which K 3p holds most of the states is −10.44 eV, and the next band begins 3.95 eV above that."]}, "run_times": {"this_property": ["Our DFT code, r²SCAN single point with density of states (9 atoms, 5×5×5 k-mesh, 11×11×11 k-mesh for the density of states): 23 s on 16 vCPUs (Intel Xeon)."]}}